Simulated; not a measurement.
{"formula": "C34H28CaN2O8P2", "space_group": "C2", "property": "spin–orbit splittings at the band edges", "method": {"name": "r²SCAN with spin–orbit coupling", "program": "dft", "known_error": "In our tests on 11 semiconductors with no atom heavier than tellurium, r²SCAN's split-off energies were typically 5% under the measured ones (in Carrier and Wei, arXiv:cond-mat/0403409), while its gaps are usually too narrow, and its spin splittings have had only one test against measurement (Sakano et al., arXiv:1205.3005)."}, "notes": ["The bands, and so the gap, were made self-consistent with spin–orbit coupling, with no atom moved.", "Coordinates of k are in the reciprocal axes of the conventional cell.", "The remaining notes are on the crystal's structure and ground state.", "The gap in r²SCAN+rVV10 is typically 20 to 30% too narrow, by our tests."], "values": {"r²SCAN_gap_without_the_coupling_eV": 2.86, "r²SCAN_gap_with_the_coupling_eV": 2.86, "valence_top_at": "zone-boundary point k = (1, 0, 0)", "conduction_bottom_at": "zone-boundary point k = (0.5, 0.5, −0.5)", "valence_spin_splitting_meV": 0, "valence_spin_splitting_coefficient_α_eV_Å": "under 0.05", "conduction_spin_splitting_meV": 0, "conduction_spin_splitting_coefficient_α_eV_Å": "under 0.05"}, "structure": {"cell": {"a": 23.78, "b": 5.708, "c": 12.047, "beta": 112.24}, "sites": [["Ca", "2a", 0, -0.0016, 0], ["C", "4c", 0.0003, 0.9482, 0.5612], ["C", "4c", 0.0218, 0.1382, 0.2828], ["C", "4c", 0.0225, 0.1404, 0.398], ["C", "4c", 0.0237, 0.7619, 0.6401], ["C", "4c", 0.0241, 0.7771, 0.7553], ["C", "4c", 0.144, 0.7388, 0.432], ["C", "4c", 0.1472, 0.2588, 0.9186], ["C", "4c", 0.1453, 0.7392, 0.3176], ["C", "4c", 0.1507, 0.2442, 0.8061], ["C", "4c", 0.1705, 0.4561, 0.9887], ["C", "4c", 0.1695, 0.9246, 0.5091], ["C", "4c", 0.1717, 0.9231, 0.279], ["C", "4c", 0.178, 0.4224, 0.7652], ["C", "4c", 0.1966, 0.1092, 0.4725], ["C", "4c", 0.1973, 0.1069, 0.3576], ["C", "4c", 0.1975, 0.636, 0.9491], ["C", "4c", 0.2016, 0.6174, 0.8373], ["P", "4c", 0.1023, 0.5119, 0.1072], ["O", "4c", 0.068, 0.2887, 0.0776], ["O", "4c", 0.0753, 0.728, 0.0386], ["O", "4c", 0.1198, 0.5461, 0.2483], ["O", "4c", 0.1689, 0.4745, 0.1026], ["N", "4c", 0.0015, 0.961, 0.7936], ["H", "4c", 0.0424, 0.2871, 0.457], ["H", "4c", 0.0413, 0.2811, 0.25], ["H", "4c", 0.0433, 0.6101, 0.6143], ["H", "4c", 0.0437, 0.6392, 0.8206], ["H", "4c", 0.127, 0.1195, 0.9523], ["H", "4c", 0.1233, 0.5915, 0.4589], ["H", "4c", 0.1325, 0.0905, 0.7512], ["H", "4c", 0.1685, 0.9235, 0.5984], ["H", "4c", 0.1719, 0.9242, 0.1893], ["H", "4c", 0.1817, 0.4082, 0.6784], ["H", "4c", 0.2155, 0.7865, 1.0064], ["H", "4c", 0.2176, 0.2529, 0.5326], ["H", "4c", 0.2178, 0.2514, 0.3282], ["H", "4c", 0.2239, 0.7557, 0.8074]], "relaxed_in": "r²SCAN+rVV10", "starting_structure": "a measured one from the Crystallography Open Database"}, "ground_state": {"method": "r²SCAN+rVV10", "program": "dft", "energy_above_hull_meV_per_atom": 202, "magnetic_order": "none"}, "notes_on_the_results": {"notes": ["Without the coupling, neither edge is a threefold level that lies clear of the other bands, so no split-off energy is given.", "Spins at the valence edge: the band's two branches lie within 1 meV of each other. Near the zone-boundary point k = (1, 0, 0) they have no splitting that is linear in k, or one with a coefficient under 0.05 eV Å.", "Spins at the conduction edge: the band's two branches lie within 1 meV of each other. Near the zone-boundary point k = (0.5, 0.5, −0.5) they have no splitting that is linear in k, or one with a coefficient under 0.05 eV Å.", "The remaining notes are on the crystal's structure and ground state.", "Its volume ends 5% smaller than in the measured structure from which it began. The calculation leaves out thermal and zero-point expansion."]}, "run_times": {"this_property": ["r²SCAN single point, 2 runs (75 atoms): 18 s (15 k-points) and 42 s (60 k-points) on 16 vCPUs (AMD EPYC).", "r²SCAN single point with band energies, 2 runs (75 atoms, 15 k-points): 43 s (bands at 36 k-points) and 53 s (bands at 45 k-points) on 16 vCPUs (AMD EPYC).", "r²SCAN+SOC single point with band energies (75 atoms, 15 k-points, with a search for the band edges over many further k-points): 3.2 min on 16 vCPUs (AMD EPYC).", "Together these used 92 vCPU-minutes."]}}